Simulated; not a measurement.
{"formula": "GdIrGe", "space_group": "Pnma", "property": "magnetic ground state among collinear orders", "method": {"name": "r²SCAN", "program": "dft", "known_error": "On compounds whose moments are Gd's in our tests, it told rightly whether a magnet has a net moment or is an antiferromagnet in 74 of 88, and gave a net moment to 14 of the 68 antiferromagnets. Its competing phases and elements may have used one too. Put on one zero, their energies agreed within 0.13 meV per atom in nine of ten, but about one magnetic run in fifty ended in another state."}, "notes": ["The moments are spins alone, and a site's is that within a sphere whose radius is about 0.4 of its atom's shortest bond.", "The values with spin–orbit coupling rest on a further run, with no atom moved and the spins started along c. All the others leave it out.", "r²SCAN can choose the wrong magnetic order in a metal."], "caution": "Some of these results are doubtful; see the notes after them.", "structure": {"cell": {"a": 6.979, "b": 4.344, "c": 7.538}, "sites": [["Gd", "4c", 0.0015, 0.25, 0.1912], ["Ir", "4c", 0.3413, 0.25, 0.9314], ["Ge", "4c", 0.2032, 0.25, 0.607]], "relaxed_in": "r²SCAN", "starting_structure": "a calculated one from the Materials Project"}, "values": {"magnetic_order": "antiferromagnetic", "kind_of_order_is_decided_in_this_method": true, "net_moment_μB_per_formula_unit": 0.0, "site_moments_μB": {"Gd": [7.07, -7.07]}, "with_spin_orbit": {"sizes_of_spin_moments_μB": {"Gd": 7.04}}, "without_it_on_the_same_k_points": {"sizes_of_spin_moments_μB": {"Gd": 7.07}}, "list_of_orders": [{"order": "the ground state's order (spins opposed in 1/4 of the Gd–Gd pairs at 3.60 Å, all at 4.34 Å and half at 5.14 Å)", "energy_meV_per_magnetic_atom": -5.5}, {"order": "spins opposed in 1/4 of the Gd–Gd pairs at 3.60 Å, none at 4.34 Å and all at 5.14 Å", "energy_meV_per_magnetic_atom": -3.7}, {"order": "spins opposed in all of the Gd–Gd pairs at 3.60 Å, none at 4.34 Å and all at 5.14 Å", "energy_meV_per_magnetic_atom": -1.4}, {"order": "spins opposed in half of the Gd–Gd pairs at 3.60 Å, all at 4.34 Å and half at 5.14 Å", "energy_meV_per_magnetic_atom": -1.2}, {"order": "parallel spins", "energy_meV_per_magnetic_atom": 0}]}, "ground_state": {"method": "r²SCAN", "program": "dft", "energy_above_hull_meV_per_atom": 0}, "notes_on_the_results": {"notes": ["By their coarse meshes of k-points, the list's energies can be several meV off.", "Spins are opposed in 1/4 of the Gd–Gd pairs at 3.60 Å and in all at 4.34 Å. The spins form (010) layers 2.2 Å apart, two up and two down.", "This is the lowest state found from 11 collinear starts. The list's distances and energies, per Gd, are from rougher runs with fewer k-points, on the structure relaxed from parallel spins. With the full k-points, and relaxed only where that promised a gain, this state lies 5.8 meV per Gd below parallel spins. Relaxing this order promised next to no gain, so its structure is the one to which the parallel start relaxed. The list leaves out further states, from 0.0 up."]}}